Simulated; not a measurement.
{"material": "amorphous In₅₆Al₃₉Si₅ oxide", "family": "amorphous oxide semiconductors", "design": {"base": "In", "second": "Al", "second_percent": 39, "third": "Si", "third_percent": 5, "fourth": null, "fourth_percent": 0}, "nominal_atomic_percent": {"Al": 15.45, "In": 22.18, "O": 60.4, "Si": 1.98}, "method": "One cell of this glass, which learned potentials quenched from the melt and DFT then relaxed. One cell's values scatter about the glass's. Springs kept the hot anions from pairing. So fast a quench leaves more disorder than a real glass has, and the composition may really crystallise or unmix. VASP then calculated the cells in r²SCAN+rVV10 at one k-point, without spin. A cell counts as relaxed if no force is over 0.15 eV/Å. A learned potential proposes how the ions follow a strain or a field, and directions in which it slides are pinned. That can leave one cell's modulus a fifth too high. The moduli are Voigt's averages, an upper bound. Neighbours are counted within 1.32 times the cation's usual distance to its three nearest anions, and their means are over the cations. The mean bond length averages each kind of bond's median. The formation energy is from the elements' crystals and molecules, whose runs had their own cutoff and k-meshes, with no correction. The electrons' responses are plain r²SCAN's. The spectrum is of independent electrons on a finer mesh, with the empty bands raised by HSE06's shift. Tauc's line is fitted where α is 30,000 to 200,000 per cm, and no gap is given where it ends well below the cells' lowest transitions. The index is at 633 nm, from ε∞ in a finite field, with that spectrum's dispersion.", "check_against_measurements": {"summary": "Against measurements on dense films and bulk glasses of oxides and oxynitrides, this method's mean error, and its root-mean-square error in a change, were: density 1% low and 5% (45 cases); Young's modulus 18% low and 21% (29 cases); index 1% high and 3% (34 cases); dielectric constant κ 3% low and 37% (76 cases); Tauc gap 13% low and 23% (31 cases, and 1 with no value). Over amorphous materials of all sorts, they were 1% high and 2% for 50 bond lengths, and 1% high and 13% for 53 coordination numbers. No formation energy or thermal conductivity was compared.", "properties": {"density": {"bar": "met", "least_change_taken_as_resolved": "12%"}, "Young's modulus": {"bar": "missed, with an error in a change of 21% (23% among films), against a bar of 11% and 64% for predicting no change", "least_change_taken_as_resolved": "26%"}, "refractive index": {"bar": "missed, with an error in a change of 4.1% among films, against a bar of 3.5% and 19% for predicting no change", "least_change_taken_as_resolved": "7%"}, "dielectric constant κ": {"bar": "missed, with an error in a change of 37% (45% among films), against a bar of 15% and 90% for predicting no change", "least_change_taken_as_resolved": "57%"}, "mean bond length": {"bar": "missed, with an error in a change of 2.7% among films, against a bar of 2% and 22% for predicting no change", "least_change_taken_as_resolved": "4%"}, "mean coordination number": {"bar": "missed, with an error in a change of 13% (15% among films), against a bar of 10% and 69% for predicting no change", "least_change_taken_as_resolved": "17%"}}}, "atoms_in_the_cell": {"Al": 16, "In": 22, "O": 61, "Si": 2}, "density_g_per_cm3": 5.08, "youngs_modulus_gpa": 119.66, "mean_coordination": 4.95, "mean_bond_length_angstrom": 2.005, "formation_energy_ev_per_atom": -2.412, "bulk_modulus_gpa": 106.501, "shear_modulus_gpa": 45.576, "failures": [], "structure_from_the_learned_potential": {"cubic_cell_side_angstrom": 10.941, "positions_angstrom": {"Al": [[0.047, 9.6, 8.418], [10.322, 1.136, 4.872], [3.07, 6.572, 1.988], [6.493, 8.59, 4.648], [0.07, 1.999, 8.582], [3.46, 7.245, 10.119], [8.497, 7.226, 3.128], [2.995, 9.933, 8.612], [0.617, 6.436, 4.08], [7.896, 6.584, 8.507], [9.943, 4.196, 3.704], [1.237, 9.503, 4.34], [8.272, 10.481, 6.787], [9.485, 0.204, 10.449], [10.134, 10.099, 2.373], [7.032, 9.555, 9.278]], "In": [[2.84, 3.634, 7.461], [5.598, 4.368, 9.422], [1.734, 9.675, 0.78], [10.526, 4.3, 6.592], [5.105, 7.196, 7.692], [7.25, 5.647, 5.755], [8.826, 4.975, 0.586], [6.072, 4.865, 2.323], [5.404, 1.312, 8.109], [4.873, 2.711, 4.477], [2.518, 0.674, 6.228], [1.791, 6.57, 7.526], [6.966, 2.107, 0.774], [10.686, 2.274, 1.11], [10.801, 7.018, 10.055], [4.033, 6.04, 4.638], [7.293, 9.124, 1.214], [1.756, 4.341, 10.353], [4.71, 10.887, 0.485], [7.243, 0.397, 3.872], [7.993, 2.649, 6.627], [9.842, 7.679, 6.225]], "O": [[10.837, 5.246, 0.17], [3.547, 5.786, 6.738], [3.58, 10.381, 2.117], [8.676, 4.21, 5.241], [2.975, 10.479, 10.283], [8.388, 9.792, 10.387], [3.613, 3.692, 9.395], [8.069, 7.386, 4.939], [4.893, 6.342, 9.768], [9.344, 3.508, 2.162], [7.538, 9.842, 5.358], [7.783, 5.972, 2.062], [5.76, 4.745, 4.613], [6.792, 0.189, 1.804], [3.241, 3.978, 3.832], [0.649, 2.582, 10.166], [4.063, 10.836, 7.587], [7.093, 10.859, 8.074], [2.945, 9.471, 4.613], [1.585, 2.559, 2.034], [5.457, 7.454, 5.6], [0.203, 8.172, 4.713], [3.481, 8.232, 8.605], [5.525, 1.434, 10.306], [5.431, 10.005, 4.059], [0.596, 5.932, 5.803], [1.992, 6.368, 9.724], [0.859, 9.606, 2.631], [2.962, 7.827, 0.769], [8.68, 6.557, 10.05], [5.834, 9.301, 10.593], [9.496, 9.402, 7.38], [9.214, 8.628, 2.12], [5.869, 2.814, 2.476], [4.678, 6.329, 2.58], [6.63, 1.807, 5.225], [2.559, 4.934, 1.42], [0.786, 0.108, 5.067], [3.619, 0.979, 4.322], [10.571, 0.108, 0.929], [10.427, 0.35, 8.979], [9.117, 0.938, 6.155], [2.281, 6.855, 3.54], [6.884, 8.176, 2.969], [9.433, 0.363, 3.479], [1.39, 2.021, 7.383], [1.563, 10.059, 7.651], [6.542, 5.595, 7.814], [9.673, 2.989, 7.913], [0.776, 4.704, 3.356], [6.566, 2.964, 8.112], [0.194, 7.718, 8.024], [6.839, 4.18, 0.191], [1.117, 4.61, 8.07], [8.836, 1.783, 10.9], [6.999, 8.106, 8.293], [4.102, 2.396, 6.507], [9.859, 6.1, 3.566], [8.994, 6.067, 7.23], [0.366, 9.02, 10.199], [10.646, 2.847, 4.759]], "Si": [[2.053, 3.939, 2.703], [3.916, 10.429, 3.733]]}}, "structure_relaxed_by_dft": {"cubic_cell_side_angstrom": 10.926, "positions_angstrom": {"Al": [[0.049, 9.587, 8.408], [10.312, 1.138, 4.855], [3.068, 6.575, 1.987], [6.478, 8.586, 4.644], [0.07, 1.996, 8.565], [3.462, 7.235, 10.11], [8.477, 7.22, 3.129], [3.0, 9.916, 8.594], [0.614, 6.429, 4.075], [7.887, 6.569, 8.494], [9.922, 4.193, 3.699], [1.233, 9.484, 4.331], [8.266, 10.473, 6.771], [9.477, 0.195, 10.431], [10.117, 10.082, 2.363], [7.026, 9.545, 9.25]], "In": [[2.836, 3.635, 7.454], [5.59, 4.353, 9.416], [1.731, 9.68, 0.777], [10.52, 4.294, 6.581], [5.097, 7.179, 7.68], [7.243, 5.631, 5.745], [8.807, 4.979, 0.592], [6.064, 4.847, 2.327], [5.393, 1.319, 8.097], [4.869, 2.706, 4.486], [2.515, 0.663, 6.22], [1.789, 6.564, 7.523], [6.964, 2.1, 0.775], [10.666, 2.275, 1.105], [10.793, 7.007, 10.046], [4.026, 6.035, 4.636], [7.273, 9.082, 1.19], [1.754, 4.332, 10.351], [4.712, 10.877, 0.486], [7.228, 0.4, 3.85], [7.986, 2.635, 6.628], [9.816, 7.674, 6.217]], "O": [[10.822, 5.236, 0.187], [3.547, 5.775, 6.735], [3.567, 10.374, 2.113], [8.661, 4.193, 5.226], [2.976, 10.476, 10.261], [8.377, 9.77, 10.365], [3.605, 3.684, 9.39], [8.044, 7.377, 4.933], [4.897, 6.327, 9.773], [9.318, 3.504, 2.156], [7.537, 9.831, 5.343], [7.759, 5.975, 2.06], [5.748, 4.735, 4.61], [6.784, 0.171, 1.781], [3.23, 3.974, 3.844], [0.653, 2.573, 10.15], [4.074, 10.808, 7.564], [7.09, 10.855, 8.055], [2.939, 9.456, 4.617], [1.58, 2.55, 2.033], [5.439, 7.451, 5.592], [0.195, 8.16, 4.715], [3.475, 8.213, 8.59], [5.516, 1.446, 10.287], [5.422, 10.002, 4.057], [0.611, 5.92, 5.793], [1.99, 6.361, 9.721], [0.854, 9.575, 2.625], [2.959, 7.829, 0.768], [8.669, 6.55, 10.039], [5.815, 9.292, 10.55], [9.477, 9.39, 7.381], [9.201, 8.609, 2.118], [5.87, 2.791, 2.488], [4.674, 6.319, 2.581], [6.623, 1.795, 5.229], [2.562, 4.93, 1.425], [0.787, 0.109, 5.045], [3.601, 0.985, 4.319], [10.569, 0.105, 0.924], [10.417, 0.349, 8.961], [9.123, 0.937, 6.145], [2.272, 6.858, 3.536], [6.868, 8.176, 2.965], [9.421, 0.365, 3.467], [1.383, 2.027, 7.356], [1.566, 10.04, 7.632], [6.531, 5.583, 7.801], [9.657, 2.991, 7.909], [0.768, 4.704, 3.344], [6.563, 2.967, 8.106], [0.192, 7.71, 8.015], [6.831, 4.172, 0.199], [1.111, 4.612, 8.07], [8.826, 1.773, 10.876], [6.993, 8.092, 8.269], [4.104, 2.395, 6.509], [9.836, 6.093, 3.571], [8.991, 6.05, 7.222], [0.369, 9.014, 10.186], [10.637, 2.847, 4.745]], "Si": [[2.049, 3.934, 2.703], [3.905, 10.42, 3.728]]}}, "run_times": ["melt and quench on the learned potential PET-MAD-S 1.6 (with VASP's single points, to correct its pressure), 6 runs (101 atoms): 2,996 to 5,696 s each on 16 vCPUs (AMD EPYC, Intel Xeon).", "r²SCAN+rVV10 relaxation in VASP, 6 runs (101 atoms): 346 to 3,257 s each on 16 vCPUs (AMD EPYC, Intel Xeon).", "r²SCAN response to a field in VASP, 4 runs (101 atoms): 1,723 to 1,919 s each on 16 vCPUs (AMD EPYC).", "r²SCAN+rVV10 force constants in VASP, 4 runs (101 atoms): 924 to 1,236 s each on 16 vCPUs (AMD EPYC).", "r²SCAN+rVV10 elastic constants in VASP, 6 runs (101 atoms): 820 to 1,709 s each on 16 vCPUs (AMD EPYC, Intel Xeon).", "HSE06 levels in VASP, 4 runs (101 atoms): 230 to 309 s each on 16 vCPUs (AMD EPYC).", "r²SCAN optical spectrum in VASP, 4 runs (101 atoms): 1,351 to 1,667 s each on 16 vCPUs (AMD EPYC)."]}